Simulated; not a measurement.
{"formula": "Fe4CoGa", "space_group": "P4/mmm", "property": "optical response and colour of a metal", "method": {"name": "r²SCAN", "program": "dft", "known_error": "In our tests on 21 metals, its reflectance near 633 nm missed the measured one by 4 percentage points in the median, but by 19 to 28 in copper, TiN and AuAl₂, and in an earlier test by 38 in VN."}, "notes": ["The spectrum is that of independent particles, without local fields or spin–orbit coupling. The free electrons' damping isn't calculated, but taken as 0.1 eV. The transitions between bands are smeared by 0.1 eV, and their lifetimes, which would smooth peaks and dips, are left out.", "A reflectance is a flat surface's at normal incidence, and the colour is that of its mirror reflection in daylight. They and ε are means over polarisations. The film is free-standing and has that mean ε, and the sunlight is AM1.5G. The sphere is far smaller than the wavelength, and a value for a range is a mean over photon energy. The dip is the lowest clear local minimum from 390 to 750 nm, and its place is only rough.", "These are the figures of the magnetic order that is given, and can change much with that order. The plasma energy and colour can be far off if the moments are false.", "The lowest plasmon is taken as the first energy at which ε₁ rises through zero with an ε₂ under 2, or under 5 if that zero is sharp. The strongest peak of energy loss can lie far higher. Over 8 eV ε₁ often grazes zero, so the plasmon can be many eV wide, and another zero could have counted. Its energy hasn't been tested against measurement.", "The remaining notes are on the crystal's structure and ground state.", "r²SCAN puts the magnetic metals Cr, Fe and Co too low in energy beside many of their compounds, so one that has been made can seem unstable, most of all where that element is among its competing phases.", "r²SCAN can give a metal moments that are too large, or that the real one lacks, and can choose the wrong order."], "structure": {"cell": {"a": 2.957, "c": 8.177}, "sites": [["Fe", "2g", 0, 0, 0.3301], ["Fe", "2h", 0.5, 0.5, 0.1653], ["Co", "1a", 0, 0, 0], ["Ga", "1d", 0.5, 0.5, 0.5]], "relaxed_in": "r²SCAN", "starting_structure": "a calculated one from the Alexandria database"}, "values": {"unscreened_plasma_energy_of_free_electrons_eV": 5.58, "least_unscreened_plasma_energy_over_polarisations_eV": 5.49, "polarisation_of_plasmon_and_onset": "none, as they are those of the mean ε", "lowest_plasmon_eV": 16.6, "interband_onset_eV": null, "reflectance_percent": {"450 nm": 51, "550 nm": 55, "633 nm": 55, "650 nm": 55}, "permittivity_at_633_nm": {"ε1": -2.0, "ε2": 19}, "dip_in_reflectance": {"wavelength_nm": 460, "reflectance_percent": 51}, "interband_ε2": {"0.5 eV": 51, "0.75 eV": 46, "1 eV": 28, "1.25 eV": 23, "1.5 eV": 23, "2 eV": 18, "3 eV": 15, "5 eV": 5.4}, "plasmonic_quality_−ε1/ε2_at_633_nm": 0.11, "colour_CIELAB": {"L*": 79, "a*": -1, "b*": 3, "C*": 3}, "sunlight_absorbed_by_an_opaque_piece_percent": 38, "daylight_through_a_10_nm_film_percent": 24, "width_of_hyperbolic_range_eV": 0.0, "absorption_of_a_small_sphere_in_water_um2_per_um3": {"400 to 700 nm": 15, "700 to 1350 nm": 5.5}, "mean_interband_ε2_from_800_to_2500_nm": 34}, "ground_state": {"method": "r²SCAN", "program": "dft", "energy_above_hull_meV_per_atom": 80, "magnetic_order": "ferromagnetic"}, "notes_on_the_results": {"notes": ["The free electrons' plasma energy is 5.58 eV (5.6 across c and 5.5 along c). The mean ε₁ first rises through zero at 5.92 eV, but with an ε₂ of 5.1 that is too damped to count as a plasmon. The lowest zero that is sharp, or has little loss, is the plasmon at 16.60 eV.", "Up to 8 eV, the mean ε₂ of the transitions between bands has a local peak of 7.6 at 6.9 eV. It is already over 1 at 0.3 eV, the lowest energy that is looked at, so no onset is given. A clear window, in which it stays under 1 just above the plasmon, is looked for only where the plasmon lies under 5 eV.", "The absorption of a small sphere of it in water has no strong, clear peak between 0.5 and 5 eV, but rises to 91 μm² per μm³ by 5 eV. The sphere's plasmon needs ε₁ near −3.5 and a small ε₂.", "From 5.73 eV to 6.24 eV, ε₁ is negative for one polarisation and positive for another, and that is the widest of several such stretches. But to count as hyperbolic it has to be larger in size than ε₂ in both, and no such range is 0.05 eV wide. Within that stretch it comes nearest at 6.05 eV, where ε is 0.77 + 5.3i across c and −0.65 + 4.5i along c."]}, "run_times": {"this_property": ["r²SCAN single point with independent-particle optics (6 atoms, 1,152 k-points, 49 empty bands, spin-polarised): 22 min on 4 vCPUs (AMD EPYC)."]}}